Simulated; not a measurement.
{"formula": "PtAl", "space_group": "P2_13", "property": "relaxed structure and ground state", "method": {"name": "AM05", "program": "VASP 6.6.1", "in_general": "The crystal is relaxed with density functional theory in VASP, a plane-wave PAW code, using AM05, a GGA functional, with spin. DFT starts from a learned potential's guess (PET-MAD or PET-OMat) where that lies near the starting structure, and from the starting structure too where the guess goes far. A few collinear magnetic orders are tried wherever a moment survives, and the relaxation keeps the starting symmetry unless such an order lowers it. All this is at 0 K, for perfectly ordered crystals, without zero-point energy, spin–orbit coupling, a Hubbard U or long-range dispersion forces. VASP gives the energies, forces and stresses, and our own optimiser moves the atoms and the cell, with the stress corrected for the finite cutoff."}, "values": {"volume_Å3_per_atom": 14.36, "density_g_per_cm3": 12.84, "formation_energy_eV_per_atom": -1.039, "band_gap_eV": 0.0, "magnetic_order": "none"}, "structure": {"cell": {"a": 4.862}, "sites": [["Pt", "4a", 0.0964, 0.0964, 0.0964], ["Al", "4a", 0.4056, 0.4056, 0.4056]], "relaxed_in": "AM05", "starting_structure": "a calculated one from the Materials Project", "before_relaxation": {"space_group": "P2_13", "cell": {"a": 4.879}, "sites": [["Pt", "4a", 0.0949, 0.0949, 0.0949], ["Al", "4a", 0.406, 0.406, 0.406]]}}, "notes_on_the_results": {"notes": ["Relaxed PtAl: space group P2_13, 8 atoms in the primitive cell, 14.36 Å³ per atom, 12.84 g/cm³", "Neighbours: Pt has 7 Al (3 at 2.59, 1 at 2.60 and 3 at 2.61 Å) and 6 Pt at 3.00 Å. Al has 7 Pt (3 at 2.59, 1 at 2.60 and 3 at 2.61 Å) and 6 Al at 3.01 Å.", "Formation energy: −1.039 eV per atom, from fcc Pt (space group Fm-3m) and fcc Al (space group Fm-3m).", "Magnetism: no moments. No lower state came from starting with parallel spins.", "Band gap (AM05): none, so it is a metal. Its electrons could fill whole bands, but these overlap the next by at least 1.15 eV. The density of states at the Fermi level, averaged over about 0.1 eV, is 0.16 per eV per atom."]}, "run_times": {"this_calculation": ["VASP, AM05 single point, 4 runs (8 atoms): from 16 s (250 k-points, light settings) to 27 s (432 k-points) on 16 vCPUs, summing to 85 s.", "The learned potential PET-OMat, finite-difference Hessian to precondition DFT's relaxation (8 atoms): 9 s on 4 vCPUs (AMD EPYC).", "VASP, AM05 relaxation (8 atoms, 250 k-points, 3 steps): 61 s on 16 vCPUs (Intel Xeon).", "VASP, AM05 single point with band energies (8 atoms, 432 k-points, bands at 69 k-points): 45 s on 16 vCPUs (AMD EPYC).", "Together these used 52 vCPU-minutes."]}}